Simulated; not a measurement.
{"title": "A matched pair for the selective deposition of TaN: TaCl₅, with no inhibitor, on W(110) and on Si₃N₄", "precursor": "TaCl₅ [tantalum pentachloride]", "series": ["Selective deposition: each precursor, with no inhibitor, on two surfaces. The first is bare W(110), and the second is amorphous Si₃N₄ with 4.3 NH₂ and 4.3 NH per nm²"], "method": "Plane-wave PAW DFT, on periodic slabs. Learned potentials quenched any glass and proposed the poses and paths, and r²SCAN+rVV10 refined the lowest, so it gives the structures, bond lengths and charges. The other functionals' energies are single points on those structures, with hybrids only where the slab has a gap. A lower pose or path may exist, and only a few sorts of first reaction were searched.", "known_errors": "Such calculations failed our test of whether they predict a measured selectivity. A kinetic rule, which we fixed beforehand, turned their energies into a call of growth on one surface, on the other, or with no selectivity. It was right for 22 of 50 published cases (44%), where always saying “no selectivity” is right for 25. Of the 25 selective cases it got 6 and had 3 backwards, and it called 9 of the other 25 selective. Where all the functionals agreed it was right for 19 of 38. On 24 further cases it got 11, as does that same guess. This tests the slabs, the energies and that rule together, and says nothing of any one energy's accuracy. The simpler comparisons of rates that are given here weren't tested themselves, and neither they nor the methods' agreement should be read as a forecast of whether or where a film grows. Each surface is one small, ideal patch, which is taken to stay as it is. A rate is that of the most reactive site that was found, however scarce, so a face with few such sites can seem as reactive as one with many. Steps, grain boundaries, dirt, later reactions, the precursor's decomposition in the gas and the growth of nuclei are left out, so a ratio of first steps' rates isn't a film's selectivity. This method's transition states missed our check against measurements: r²SCAN+rVV10 put 18 of 19, mostly of small molecules on silicon and metals, lower against the gas than experiments do, and was off by 0.38 eV on average (76% of their mean size, or 3.7 decades in a rate at 250 °C), and rev-vdW-DF2 by 0.30 eV (59%). A second check judged r²SCAN+rVV10's mean errors by pass marks that we fixed beforehand. Its measurements are mostly of small molecules, and its desorptions mostly of weakly bound ones, near 200 K. The 55 free-energy barriers to desorption from metals were 22% off, mostly too high, which passes, but is no better than guessing one value for all (rev-vdW-DF2 was 30% off, mostly too low, and misses). Without Au and Ag r²SCAN+rVV10's error is 32%, which would miss. The 31 on bare oxides and graphite were 18% off, which passes (rev-vdW-DF2 was 29% off, and misses). The 20 prefactors of desorption were 1.5 decades off, mostly too high, which only just passes, but is no better than guessing one value for all. The 16 free-energy barriers to a first reaction on metals were 26% off, mostly too low, which misses (rev-vdW-DF2 was 26% off, mostly too low, and misses). The 14 free-energy barriers to a layer's decomposition on metals were 51% off, mostly too high, which misses, and is no better than guessing one value for all (rev-vdW-DF2 was 50% off, and misses). The worst was four times too high, in a perfect layer that left its fragments no free site, and 3 more layers gave no value. The 10 chances that a precursor reacts at a collision were 4.2 decades off, too high in 8, which misses, and is no better than guessing one value for all (rev-vdW-DF2 was 4.0 decades off, too high in 8, and misses). About half of those references are our estimates from the dose that saturates a face, whereas the calculation is for its best site. The 12 chances that H₂ or CH₄ reacts at a collision with a metal were 1.6 decades off, too high in 12, which passes (rev-vdW-DF2 was 1.0 decades off, too high in 10, and passes). The 43 full layers' densities were 27% off, which misses. On metals the outcome was right for 42 of 43 molecules that react on heating, and 18 of 27 that leave whole, which misses. Another 5 of its slowest cases hadn't ended. No rate was checked for a precursor of Mo, Ru or Hf, on a native oxide, or for any precursor on a layer. The Si₃N₄ slab isn't in its lowest form. The values here count from the slab as it was prepared, unless they say otherwise.", "definitions": "Energies are electronic ones, in eV, with no zero-point term. A binding energy, a top and a reaction energy count from the surface and the molecule apart, and are negative where they lie lower. A reaction's top is its highest saddle, or what stands in for one, and its products may lie higher still. Its barrier is that top above the whole molecule's bound state, as it's given. No barrier was searched between that state and the gas or a path's start, so the desorption barrier is taken as the binding's size. A reaction's values are those of the site where its path was followed, and its product may lie lower at another. A table of the fastest reaction's rates takes each method's own fastest at each temperature. A star marks what is bound to the surface, and ·H a molecule or ligand that has taken up a hydrogen.", "rates": {"about": "Rates are by transition-state theory, from each named method's energies on r²SCAN+rVV10's structures, with a value for each temperature. The spread is the range of the methods' logarithms. rev-vdW-DF2 and optB88-vdW are close kin, so their agreement shows little. Gases are ideal, with their translation, rigid rotation, symmetry number and spin. Calculated vibrations are r²SCAN+rVV10's harmonic ones, of the whole molecule and of the surface's light atoms that it engages. A small imaginary one counts as real, and any under 50 cm⁻¹ is raised to that. Estimated vibrations come from a rule of ours, which turns a gas's rigid motions into soft vibrations and is fitted to calculated ones, so their prefactors are only typical ones. On 919 calculated states, most of them outside that fit, it misses the free energy's thermal part by 12% on average (about 13-fold in a rate at 280 °C), and by far more with bulky ligands, so it's shifted to match a like calculated state where there is one. Every site is taken to cover 0.2 nm², to match the calculated one, to ignore its neighbours and to trap each molecule that strikes it while it's empty. Desorption follows from that by detailed balance. “At once” marks a constant over kT/h, about 10¹³ s⁻¹, where this theory fails and no spread is given. A reaction's rate is how fast an unreacted site is converted for good, if that were its only reaction. A product can fall back until its by-product leaves, or until a further step uses it up, which is assumed to take a second. Only the time that a site spends unreacted is counted, so a rate can exceed that step's. A reaction with no barrier, whose product lies below the bound molecule, is taken straight from the gas, with no wait as that molecule, so its rate is an upper limit. The rate includes the wait for a molecule, so it can't exceed the collisions, and methods that all reach that limit may still differ on the barrier. Tunnelling, other conformers and a weakly bound molecule's free gliding are left out, so the spread isn't the whole error. These are single steps on an ideal face, and not rates of growth.", "celsius": [250, 400, 550], "pressures_Pa": {"precursor": 10}}, "surfaces": {"W(110)": {"is": "bare W(110)", "work_function_eV": {"r²SCAN+rVV10": 4.99}}, "Si₃N₄": {"is": "amorphous Si₃N₄ with 4.3 NH₂ and 4.3 NH per nm²", "note": "This is one patch of 1.2 nm² of one glass, whose sites differ from each other and from other patches'. Its top has tetrahedra that share an edge, which may be unusually reactive.", "slab's_band_edges_from_the_vacuum_eV": {"r²SCAN+rVV10": {"highest_filled": -4.53, "lowest_empty": -0.76}, "HSE06-D3(BJ)": {"highest_filled": -5.15, "lowest_empty": -0.75}}}}, "precursor_on_the_clean_surfaces": {"W(110)": {"cell": "1.13 nm², 64 atoms before the gas, 3×3 k-points and 510 eV", "whole_molecule": {"held_by": "4 bonds between its Ta and the face's W and 6 bonds between its Cl and the face's W", "shortest_distances_Å": {"its Ta to the face's W": 2.77, "its Cl to the face's W": 2.46}, "its_most_stretched_bond": "Ta–Cl, by 11%", "bader_charge_of_the_bound_molecule_e": -1.32, "binding_energy_eV": {"r²SCAN+rVV10": -4.57, "rev-vdW-DF2": -4.07, "optB88-vdW": -3.92, "spread": "0.65 eV (14%)"}, "vibrations": "calculated", "desorption": {"log10_prefactor_per_second_at_400_C": 17.3, "log10_rate_constant_per_second": {"r²SCAN+rVV10": [-25.4, -15.8, -9.8], "rev-vdW-DF2": [-20.6, -12.1, -6.8], "optB88-vdW": [-19.2, -11.0, -5.9], "spread": [6.2, 4.8, 3.9]}}}, "fastest_reaction_by_r²SCAN+rVV10_at_400_C": {"equation": "TaCl₅ → TaCl₄* + Cl* (one of its paths)", "doubts": ["Some of these results are doubtful; see the notes after them."], "sort": "a reaction in which its Ta–Cl bond parts", "bader_charge_of_the_gas's_atoms_at_its_end_e": -1.48, "vibrations": "calculated", "notes_on_the_results": {"doubts": ["No barrier was found on the path to its product, so its rate is an upper limit.", "Its reaction energy is that of a lower form of the product, to which no way was calculated."]}}, "other_reactions": [{"equation": "TaCl₅ → TaCl₄* + Cl* (one of its paths)", "doubts": ["Some of these results are doubtful; see the notes after them."], "r²SCAN+rVV10": {"top_eV": -4.5}, "notes_on_the_results": {"doubts": ["At 400 °C its product mostly falls back.", "Another proposed path, which might be lower, came to nothing in DFT."]}}]}, "Si₃N₄": {"cell": "1.16 nm², 105 atoms before the gas, 1×1 k-points and 510 eV", "doubts": ["Some of these results are doubtful; see the notes after them."], "whole_molecule": {"held_by": "1 bond between its Ta and the face's N and 4 hydrogen bonds between its Cl and the face's H", "shortest_distances_Å": {"its Ta to the face's N": 2.02, "its Cl to the face's H": 2.18}, "its_most_stretched_bond": "Ta–Cl, by 8%", "bader_charge_of_the_bound_molecule_e": -0.36, "binding_energy_eV": {"r²SCAN+rVV10": -1.99, "rev-vdW-DF2": -1.79, "optB88-vdW": -1.99, "HSE06-D3(BJ)": -2.29, "ωB97M-V": -2.1, "spread": "0.50 eV (25%)"}, "vibrations": "calculated", "desorption": {"log10_prefactor_per_second_at_400_C": 18.2, "log10_rate_constant_per_second": {"r²SCAN+rVV10": [0.0, 4.1, 6.7], "rev-vdW-DF2": [2.0, 5.6, 7.9], "optB88-vdW": [0.0, 4.1, 6.7], "HSE06-D3(BJ)": [-2.8, 1.9, 4.9], "ωB97M-V": [-0.9, 3.4, 6.0], "spread": [4.8, 3.7, 3.0]}}}, "fastest_reaction_by_r²SCAN+rVV10_at_400_C": {"equation": "N–H* + TaCl₅ → N–TaCl₄* + HCl", "sort": "exchange of its Cl with the face's N–H", "lengths_at_its_top_Å": {"N–H, parting": 1.38, "Ta–Cl, parting": 2.4, "Ta–N, forming": 2.16}, "barrier_eV": {"r²SCAN+rVV10": 0.95, "rev-vdW-DF2": 0.89, "optB88-vdW": 0.97, "HSE06-D3(BJ)": 1.04, "ωB97M-V": 1.08, "spread": "0.19 eV (20%)"}, "top_eV": {"r²SCAN+rVV10": -1.05, "rev-vdW-DF2": -0.9, "optB88-vdW": -1.03, "HSE06-D3(BJ)": -1.25, "ωB97M-V": -1.01, "spread": "0.35 eV (33%)"}, "reaction_energy_with_the_by_product_in_the_gas_eV": {"r²SCAN+rVV10": -0.7, "rev-vdW-DF2": -0.61, "optB88-vdW": -0.73, "HSE06-D3(BJ)": -1.05, "ωB97M-V": -0.97, "spread": "0.44 eV (63%)"}, "desorption_barrier_of_the_by_product_eV": {"r²SCAN+rVV10": 0.77, "rev-vdW-DF2": 0.78, "optB88-vdW": 0.81, "HSE06-D3(BJ)": 0.75, "ωB97M-V": 0.48, "spread": "0.33 eV (43%)"}, "vibrations": "calculated", "log10_prefactor_per_second_at_400_C": 12.9, "notes_on_the_results": {"doubts": ["At its path's end the HCl has given its proton to another atom, so its desorption energy includes its forming again."]}}, "notes_on_the_results": {"doubts": ["One of the face's protons moved to, or well towards, another atom under the bound molecule. The binding includes that, and no barrier to it was searched for."]}}}, "comparison": {"about": "These are calculated steps on ideal slabs, and no forecast of whether or where a film grows, even where the methods agree. A rule that we built on such steps called 22 of 50 published cases of selective deposition rightly (44%), where always saying “no selectivity” gets 25. What follows comes from the same states as the rates above. The precursor's uptake is how often an empty site gains it for at least a second. Where the bound molecule stays that long, every collision is assumed to count, less any that a calculated saddle before that state turns back. Otherwise it's the collisions times the chance of its likeliest reaction that leaves its central atom there. It has a range where a product can fall back or carry that atom off, or where the whole molecule, if it ignored its neighbours, would fill most sites but leaves within a second, as the further step that uses that state up takes a second or no time. Where r²SCAN+rVV10 has a by-product leave within that second, its calculated exit is the further step, and gives no range.", "log10_of_the_precursor's_uptake_on_W(110)_over_that_on_Si₃N₄": {"r²SCAN+rVV10": [0.0, 0.0, 0.1], "rev-vdW-DF2": [0.0, 0.0, 0.4], "optB88-vdW": [0.0, 0.0, 0.1], "spread": [0.0, 0.0, 0.3]}, "at_400_C": "By r²SCAN+rVV10, on W(110) the precursor binds by 4.6 eV and stays, and is assumed to be taken up at every collision, which is an upper limit, as any barrier on its way in is left out. On Si₃N₄ the precursor is taken up by reacting (N–H* + TaCl₅ → N–TaCl₄* + HCl), at about 10^4 s⁻¹. Its calculated uptake is within tenfold on the two by all 3 methods. It's over 1 s⁻¹ on both by all 3 methods."}, "run_times": {"about": "Measured hours of all the calculations that this pair draws on, most of which other records share. A card is a GPU.", "programs": ["dft", "dft", "PET-MAD-S 1.6.0", "simple-dftd3 1.7"], "r²SCAN+rVV10": {"core_hours": 169.19}, "rev-vdW-DF2": {"core_hours": 13.43}, "optB88-vdW": {"core_hours": 25.47}, "HSE06-D3(BJ)": {"core_hours": 4.42}, "ωB97M-V": {"core_hours": 18.16, "card_hours": 0.01}, "searches, and other runs": {"core_hours": 66.09, "card_hours": 0.05}}}